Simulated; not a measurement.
{"formula": "YGa", "space_group": "Pm-3m", "property": "Bader charges", "method": {"name": "r²SCAN, with Bader's analysis of the density", "program": "our DFT code", "known_error": "In our tests on over 100 crystals, our DFT code's and VASP's mean charges of an element differed by 0.01 e in the median, and by about 0.3 e at most, in perchlorates, where our DFT code's match a calculation with all the electrons."}, "notes": ["A Bader charge is not an oxidation state: in a salt it's usually smaller, and in an alloy it also counts how the atoms share the space.", "Our own script averages the atoms' charges, and gives any maximum of the density on a bond between two like atoms of a non-metal or metalloid to those atoms.", "Electrons between the atoms, as in an electride, count as an atom's unless the density has a maximum there."], "structure": {"cell": {"a": 3.566}, "sites": [["Y", "1a", 0, 0, 0], ["Ga", "1b", 0.5, 0.5, 0.5]], "relaxed_in": "r²SCAN", "starting_structure": "a calculated one from the Alexandria database"}, "values": {"mean_charges_e": {"Y": 1.44, "Ga": -1.44}, "mean_basin_volumes_Å3": {"Y": 17.3, "Ga": 28.1}}, "ground_state": {"method": "r²SCAN", "program": "our DFT code", "energy_above_hull_meV_per_atom": 118, "magnetic_order": "none"}, "notes_on_the_results": {"notes": ["The remaining notes are on the crystal's structure and ground state.", "The crystal lies 118 meV per atom above another structure of this formula, a measured one (COD 2310244) in space group Cmcm."]}, "run_times": {"this_property": ["Our DFT code, r²SCAN single point with Bader charges (2 atoms, 4,394 k-points): 8 s on 4 vCPUs (Intel Xeon)."]}}